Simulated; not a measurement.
{"formula": "Zr2TiFe4As4", "space_group": "Pm", "property": "relaxed structure and formation energy", "method": {"name": "r²SCAN", "program": "dft", "known_error": "On magnetic metals in our tests, it missed measured formation enthalpies by 0.08 eV per atom and volumes by 2% on average. Its competing phases and elements may have used any of our builds. Put on one zero, their energies agreed within 0.13 meV per atom in nine of ten, but about one magnetic run in fifty ended in another state."}, "notes": ["A learned potential took the relaxation's first steps, and DFT finished it. No distortion of lower symmetry was looked for, except any that an order of spins or orbitals brings, so the crystal may be unstable against one.", "The hull is built from a list of measured and predicted phases of these elements, in the same method. Most of those were relaxed by a learned potential and then loosely by DFT, which in a few left the potential's cell as it was.", "In our tests the cohesive energies of 22 transition metals missed by 0.4 eV per atom on average, and a compound carries its elements' errors in proportion.", "The states at the Fermi level are averaged over about 0.1 eV.", "A label such as Zr1 counts that element's sites, in the structure's order.", "Our list of phases has no other structure of this formula, so none was compared.", "r²SCAN puts the magnetic metals Cr, Fe and Co too low in energy beside many of their compounds, so one that has been made can seem unstable, most of all where that element is among its competing phases. In our tests, the formation energies of CoSb, Co₂P, Zr₂Co, HfCo₂, FeGe, FeSi and Cr₃Si lay about 0.1 to 0.2 eV per atom above measured ones, but those of Pt's alloys with Cr or Fe (CrPt₃, FePt, FePt₃ and Fe₃Pt) lay about as far below.", "r²SCAN can give a metal moments that are too large, or that the real one lacks, and can choose the wrong order."], "structure": {"cell": {"a": 6.423, "b": 3.68, "c": 7.578, "beta": 90.5}, "sites": [["Zr", "1a", 0, 0, 0], ["Zr", "1b", 0.1036, 0.5, 0.3501], ["Ti", "1a", 0.5072, 0, 0.8492], ["Fe", "1a", 0.4271, 0, 0.2289], ["Fe", "1a", 0.944, 0, 0.6208], ["Fe", "1b", 0.179, 0.5, 0.7224], ["Fe", "1b", 0.6867, 0.5, 0.1234], ["As", "1a", 0.3349, 0, 0.5465], ["As", "1a", 0.7876, 0, 0.325], ["As", "1b", 0.3138, 0.5, 0.0297], ["As", "1b", 0.7861, 0.5, 0.791]], "relaxed_in": "r²SCAN", "before_relaxation": {"source": "a calculated one from the Open Quantum Materials Database", "space_group": "Pm", "cell": {"a": 6.39, "b": 3.699, "c": 7.444, "beta": 90.02}, "sites": [["Zr", "1a", 0, 0, 0], ["Zr", "1b", 0.0883, 0.5, 0.3592], ["Ti", "1a", 0.5116, 0, 0.8558], ["Fe", "1a", 0.417, 0, 0.2313], ["Fe", "1a", 0.9398, 0, 0.6283], ["Fe", "1b", 0.174, 0.5, 0.7297], ["Fe", "1b", 0.6848, 0.5, 0.1246], ["As", "1a", 0.3277, 0, 0.5525], ["As", "1a", 0.7703, 0, 0.3303], ["As", "1b", 0.314, 0.5, 0.0386], ["As", "1b", 0.7816, 0.5, 0.787]]}}, "values": {"formation_energy_eV_per_atom": -0.62, "energy_above_hull_meV_per_atom": 82, "cohesive_energy_eV_per_atom": 4.82, "band_gap_eV": 0.0, "states_at_fermi_level_per_eV_per_atom": 0.37, "unenhanced_sommerfeld_coefficient_mJ_per_K2_per_mol_of_atoms": 0.88, "density_g_per_cm3": 6.98, "volume_Å3_per_atom": 16.28, "magnetic_order": "antiferromagnetic", "kind_of_order_is_decided_in_this_method": true, "net_moment_μB_per_formula_unit": 0.0, "dimensions_of_bonding": 3, "is_polar": true, "nearest_neighbours_Å": {"Fe–As": 2.42, "Ti–As": 2.54, "Zr–As": 2.74}, "neighbours": {"Zr1": "5 As (2 at 2.74, 2 at 2.78 and 1 at 2.83 Å), 6 Fe (3 at 2.89, 2 at 3.03 and 1 at 3.23 Å), 2 Zr at 3.29 Å and 2 Ti at 3.36 and 3.46 Å", "Zr2": "5 As (2 at 2.75 and 3 at 2.79 Å), 6 Fe at 2.86 to 3.17 Å and 2 Zr at 3.29 Å", "Ti": "5 As (1 at 2.54 and 4 at 2.61 Å), 6 Fe at 2.93 to 3.31 Å and 2 Zr at 3.36 and 3.46 Å", "Fe1": "4 As (1 at 2.42 and 3 at 2.48 Å), 2 Fe at 2.61 Å, 1 Ti at 2.93 Å and 3 Zr (2 at 2.93 and 1 at 3.23 Å)", "Fe2": "4 As (1 at 2.45, 2 at 2.47 and 1 at 2.58 Å), 2 Fe at 2.50 Å and 3 Zr (1 at 2.89 and 2 at 2.95 Å) [FeAs₄ tetrahedron, angles 96 to 121°]", "Fe3 and Fe4": "4 As at 2.47 to 2.60 Å, 2 Fe at 2.50 to 2.61 Å, 3 Zr at 2.86 to 3.17 Å and 2 Ti at 2.95 to 3.00 Å", "As1": "4 Fe (1 at 2.48, 2 at 2.49 and 1 at 2.58 Å), 1 Ti at 2.54 Å and 2 Zr at 2.79 Å", "As2": "4 Fe (1 at 2.42, 1 at 2.45 and 2 at 2.47 Å) and 3 Zr (2 at 2.75 and 1 at 2.83 Å)", "As3": "4 Fe (3 at 2.48 and 1 at 2.49 Å), 2 Ti at 2.61 Å and 3 Zr (2 at 2.74 and 1 at 2.79 Å)", "As4": "4 Fe (2 at 2.47, 1 at 2.58 and 1 at 2.60 Å), 2 Ti at 2.61 Å and 2 Zr at 2.78 Å"}, "shortest_distances_of_other_pairs_Å": {"Ti–Ti": 3.68}, "lowest_mixture_of_other_formulas": [{"formula": "Fe14As", "space_group": "P-1", "share_of_atoms": 0.39, "formation_energy_eV_per_atom": -0.029, "structure_is_from": "our own calculations"}, {"formula": "ZrAs", "space_group": "P6_3/mmc", "share_of_atoms": 0.234, "formation_energy_eV_per_atom": -1.332, "structure_is_from": "the Materials Project"}, {"formula": "ZrAs2", "space_group": "Pnma", "share_of_atoms": 0.195, "formation_energy_eV_per_atom": -0.959, "structure_is_from": "the Materials Project"}, {"formula": "TiAs", "space_group": "P6_3/mmc", "share_of_atoms": 0.182, "formation_energy_eV_per_atom": -1.06, "structure_is_from": "the Materials Project"}], "energy_above_that_mixture_meV_per_atom": 82}, "notes_on_the_results": {"notes": ["Through its 5 As, Zr1 shares edges with 4 Zr, 2 Ti and 6 Fe, and corners with 4 Ti and 8 Fe. Through its 5 As, Zr2 shares edges with 4 Zr and 6 Fe, and corners with 4 Ti and 8 Fe. Through its 5 As, Ti shares edges with 2 Zr, 2 Ti and 6 Fe, and corners with 8 Zr and 8 Fe. Through its 4 As, each Fe shares edges with 3 Zr, 1 to 2 Ti and 2 Fe, and corners with 3 to 5 Zr, 0 to 3 Ti and 8 Fe (Fe–As–Fe 95 to 132°).", "The formation energy is relative to ω-Zr (lower in r²SCAN than its usual form), ω-Ti (lower in r²SCAN than its usual form), ferromagnetic bcc Fe and black As (not its usual form)."]}, "run_times": {"relaxation_and_ground_state": ["The learned potential PET-OMat, first guess at the structure, which DFT may not use (11 atoms): 8 s on 4 vCPUs (Intel Xeon).", "r²SCAN single point (11 atoms, 60 k-points, spin-polarised): 67 s on 4 vCPUs (Intel Xeon).", "r²SCAN single point (11 atoms, 252 k-points, spin-polarised, light settings): 76 s on 16 vCPUs (Intel Xeon).", "r²SCAN relaxation, 4 runs (spin-polarised): from 32 s (11 atoms, 216 k-points, 6 steps) to 2.8 min (22 atoms, 108 k-points, 7 steps) on 16 vCPUs, summing to 7.1 min.", "r²SCAN single point (11 atoms, 252 k-points, light settings): 39 s on 4 vCPUs (Intel Xeon).", "r²SCAN single point, 41 runs (spin-polarised): from 11 s (11 atoms, 252 k-points, light settings) to 2.6 min (22 atoms, 147 k-points, light settings) on 16 vCPUs, summing to 31 min.", "r²SCAN single point with band energies (22 atoms, 256 k-points, bands at 184 k-points, spin-polarised): 3.0 min on 16 vCPUs (AMD EPYC).", "Together these used 11 vCPU-hours."]}}